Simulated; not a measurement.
{"formula": "Nb2O5", "space_group": "C2/c", "property": "point defect", "of": {"defect": "In on Nb's site"}, "method": {"name": "HSE06 supercell at one k-point, with the atoms relaxed from where r²SCAN left them after a search in PBEsol, and corrected for its size, with r²SCAN's changes of energy in a larger supercell of 168 atoms", "program": "VASP 6.6.1, with our DFT code for the band gap and the permittivities, and pydefect 0.10.1 for the correction", "known_error": "This sort of defect wasn't checked systematically, but donors' levels deeper than 0.1 eV were 0.3 eV from measured ones on average, and anion vacancies' 0.5 eV; it binds localised holes less deeply than our study in r²SCAN, by up to 2 eV in the widest gaps; those tests had no larger supercell and no relaxation in the hybrid. This method failed a later check on impurities of many sorts, though it would have passed without the cases in Ge. It missed 11 of 52 measured levels, and we allowed at most a fifth. With each missed one put at a band edge, it was off by 17% of the gap on average, and a guess of mid-gap by 24%. That leaves out 54 more, which it hadn't settled or hadn't been run for. Of the 33 in hosts other than Ge it missed 2, and was off by 9%, against that guess's 24%."}, "notes": ["Charges from 0 to −2 were calculated, in a supercell of 70 atoms whose images lie 9.7 Å apart. There, at one mean-value k-point, away from Γ, VASP relaxed 28 defect structures with PBEsol, and then, with r²SCAN, the best at each charge that the defect held. A relaxation stops, often at its first step in the second functional, once it is predicted to gain under 4 meV more in the first or 8 meV in the second, and that gain is counted. One that runs out of steps may have up to 50 meV left. The size correction (after Kumagai and Oba) uses a static permittivity of 17 to 58 by axis.", "This In has no valence electron left to give once the defect's charge is −2, so at 0 the further holes are on the host's atoms. Only the nearest neighbours are listed, so longer bonds may be left out.", "In such a compound of Nb, HSE06's gap may be too wide as well as too narrow, and the levels' depths err with it.", "The remaining notes are on the crystal's structure and ground state.", "In a wide-gap oxide of Ti, V, Nb, Ta, Mo or W, the gap in r²SCAN is typically 0 to 15% below the measured edge of absorption, by our tests."], "caution": "Some of these results are doubtful; see the notes after them.", "values": {"host_band_gap_eV": 4.1, "stable_charges": [0, -1, -2], "further_charges_may_be_stable": true, "transition_levels": [{"charges": "0/-1", "above_valence_band_eV": 0.92, "below_conduction_band_eV": 3.18}, {"charges": "-1/-2", "above_valence_band_eV": 1.32, "below_conduction_band_eV": 2.77}], "capture_of_a_carrier": {"charge_before": -1, "captures": "electron", "zero_phonon_line_eV": 2.77, "relaxation_energy_eV": 1.65, "mean_phonon_energy_meV": 51, "huang_rhys_factor": 32.3, "classical_barrier_to_nonradiative_capture_eV": 0.19, "emission_peak_if_radiative_eV": 1.13, "emission_width_at_300_K_eV": 0.79}}, "structure": {"cell": {"a": 12.795, "b": 4.893, "c": 5.579, "beta": 104.56}, "sites": [["Nb", "8f", 0.1403, 0.2423, 0.251], ["O", "4e", 0, 0.1058, 0.25], ["O", "8f", 0.1099, 0.4453, 0.9733], ["O", "8f", 0.2055, 0.07, 0.6281]], "relaxed_in": "r²SCAN", "starting_structure": "a measured one from the Crystallography Open Database"}, "ground_state": {"method": "r²SCAN", "program": "our DFT code", "energy_above_hull_meV_per_atom": 0, "magnetic_order": "none"}, "notes_on_the_results": {"notes": ["VASP then relaxed the perfect cell and three of the defect's structures in HSE06, on the same lattice. The perfect cell's atoms moved by up to 0.05 Å, which gained 0.19 eV, and the defect's structures were given the same moves beforehand. The valence-band top is the perfect cell's highest level, moved by r²SCAN's step from its k-point to the true top. The gap of 4.10 eV is HSE06's by our DFT code on r²SCAN's structure, plus the 0.03 eV by which relaxing widened it at the cell's k-point.", "With r²SCAN, VASP also relaxed the states that are stable or nearly so in a larger supercell, of 168 atoms whose images lie 12.8 Å apart, and corrected them likewise. That changed their energies by +0.04 eV at 0, +0.03 eV at −1 and +0.10 eV at −2. HSE06 wasn't run in that cell, and its energies at those charges are given the same changes.", "As the Fermi level rises through the gap, the defect's charge goes from 0 to −1, then −2. (0/−1) lies 0.92 eV above the valence-band top and 3.18 eV below the conduction-band bottom. (−1/−2) lies 1.32 eV above the valence-band top and 2.77 eV below the conduction-band bottom. No positive state was found to be stable in the gap.", "Counting from the valence-band top, the study from r²SCAN's energies, in HSE06's gap of 4.07 eV on r²SCAN's structure, has (0/−1) unsettled at 0.86 eV; (−1/−2) at 1.12 eV. That study's energy at a charge of −1 isn't plain r²SCAN's, whose self-interaction tends to spread a carrier. The trapped hole's energy is taken from its orbital, as calculated in the same structure without that carrier.", "At a charge of −2, it has 6 O at 2.05 to 2.21 Å, where Nb had 6 O at 1.78 to 2.22 Å. At a charge of −1, with one unpaired electron and 80% of the atoms' spin on one O, it has 6 O at 2.07 to 2.18 Å, where Nb had 6 O at 1.78 to 2.22 Å. At a charge of 0, it has 6 O at 2.01 to 2.30 Å, where Nb had 6 O at 1.78 to 2.22 Å, and one O atom has moved 0.7 Å off its site, and two O have formed a bond of 1.48 Å.", "The defect's own relaxation in HSE06 gained 0.05 eV at 0, 0.04 eV at −1 and 0.02 eV at −2. With self-interaction taken out, the study in r²SCAN traps a hole 1.12 eV from the valence-band top, at a charge of −1. Methods can differ by half an eV or more on such a carrier, even on one structure.", "At a charge of −1 the defect can capture an electron from the conduction-band bottom, which frees 2.77 eV. The atoms then move, by 3.0 amu^½ Å in mass-weighted distance, and give 1.65 eV to phonons, so the emission peaks at 1.13 eV. Of that relaxation, 0.33 eV is the correction for the cell's size, mostly for the ions' polarisation beyond it. The motion and its forces are only those within the cell. By the forces that set off that motion, the phonons' mean energy is 51 meV, and so the Huang–Rhys factor is 32. That makes the band 0.68 eV wide at half its height in the cold, and 0.79 eV at 300 K. The two states' parabolas cross 0.19 eV up, which is the classical barrier to capture without light. Any error in HSE06's gap passes into these energies. Stiff modes rule the phonons' mean energy, so the Huang–Rhys factor is a lower bound. In our one test, HSE06 put the emission of C in GaN 0.6 eV too low.", "No run was made at a positive charge, since the search stops where PBEsol shows no level of the defect's own for more holes, so such a state isn't ruled out.", "The functionals r²SCAN, HSE06 and DD-RSH-CAM agree that this defect can turn negative (an acceptor level), and that it is stable at a charge of 0, −1 and −2. A level counts here however deep it is, and needn't dope the crystal. Further charges may be stable in each. Of the levels that can be compared, (−1/−2) differs most: r²SCAN, HSE06 and DD-RSH-CAM put it 28%, 32% and 45% of the way up their gaps, and differ by 17% of the gap. Levels that aren't settled in r²SCAN are left out of this comparison, and the functionals may differ more on those. These results aren't independent: each hybrid starts from r²SCAN's structures and spins and tries no other charge, and r²SCAN takes HSE06's band edges."]}, "run_times": {"this_property": ["Our DFT code, r²SCAN single point (14 atoms, 60 k-points): 4 s on 4 vCPUs (AMD EPYC).", "Our DFT code, HSE06 single point with band energies (14 atoms, 36 k-points, bands at 7 k-points): 54 s on 16 vCPUs (AMD EPYC).", "Our DFT code, r²SCAN single point with band energies (14 atoms, 120 k-points, bands at 4 k-points): 5 s on 4 vCPUs (AMD EPYC).", "Our DFT code, r²SCAN DFPT Γ-point phonons, permittivity and Born charges with their ground state (14 atoms, 60 k-points, further k-points of its own for the field's response): 16 s on 16 vCPUs (AMD EPYC).", "pydefect, finite-size charge corrections, 21 runs: 2 to 6 s each on 4 vCPUs (AMD EPYC), summing to 61 s.", "Its runs, timed or not, include those on the perfect crystal, and the semilocal search for the defect's structures."]}}